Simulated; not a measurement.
{"formula": "La2GeWO8", "space_group": "I-4", "property": "piezoelectric response", "method": {"name": "r²SCAN, from the Berry phases and stresses of strained cells, the Born charges and the vibrations at Γ, at 0 K", "program": "dft", "known_error": "In our tests of r²SCAN on three crystals like wurtzite, d₃₃ was 2 to 20% from the measured one, and a soft crystal's coefficients, or those whose electrons' and atoms' parts largely cancel, can be much further off."}, "notes": ["The coefficients are the independent ones of one domain, in Voigt's notation, with x along a and y in the plane of a and b. e is for a held strain, and d for a free crystal. Both change sign in the inverted crystal.", "The values leave out spin–orbit coupling.", "The remaining notes are on the crystal's structure and ground state.", "In a wide-gap oxide of Ti, V, Nb, Ta, Mo or W, the gap in r²SCAN is typically 0 to 15% below the measured edge of absorption, by our tests."], "structure": {"cell": {"a": 5.301, "c": 11.676}, "sites": [["La", "2a", 0, 0, 0], ["La", "2c", 0, 0.5, 0.25], ["Ge", "2b", 0, 0, 0.5], ["W", "2d", 0, 0.5, 0.75], ["O", "8g", 0.1419, 0.2506, 0.8301], ["O", "8g", 0.153, 0.7652, 0.4156]], "relaxed_in": "r²SCAN", "starting_structure": "a guess, made by putting other elements into another crystal's structure, and relaxing or resizing it with learned potentials"}, "values": {"largest_longitudinal_e_C_per_m2": null, "largest_longitudinal_d_pC_per_N": null, "largest_shear_d_pC_per_N": null, "size_of_hydrostatic_d_pC_per_N": null, "largest_longitudinal_g_mV_m_per_N": null, "largest_thickness_coupling_k2_percent": null, "largest_shear_thickness_coupling_k2_percent": null, "largest_clamped_film_e31f_C_per_m2": null, "largest_harvesting_figure_GPa": null, "e_C_per_m2": null, "d_pC_per_N": null}, "ground_state": {"method": "r²SCAN", "program": "dft", "energy_above_hull_meV_per_atom": 0, "magnetic_order": "none"}, "notes_on_the_results": {"notes": ["No reliable coefficients were found. With the atoms free, the lowest eigenvalue of the elastic constants, which counts a shear's constant twice, is −61.6 GPa, and still −47.3 GPa with the vibrations and strains stiffened by their likely error, so in this method the structure is mechanically unstable. The lowest eigenvalue belongs to a strain in the proportions ε₁ = 0.5, ε₂ = −0.5, ε₆ = 1, with x along a and y in the plane of a and b. What the strained cells gave in r²SCAN follows. Those numbers are for a cell that is held in this shape, and don't count as results. Elastic constants, with the atoms free and no field: C₁₁ = 184, C₁₂ = 142, C₁₃ = 90.0, C₃₃ = 187, C₄₄ = 27.5, C₆₆ = 23.4 and C₁₆ = −53.0 GPa. Piezoelectric stress coefficients, with x along a and y in the plane of a and b: e₁₄ = −1.13, e₁₅ = −0.32, e₃₁ = −0.53 and e₃₆ = −1.68 C/m²."]}, "run_times": {"this_property": ["r²SCAN DFPT Γ-point phonons, permittivity and Born charges with their ground state (12 atoms, 75 k-points, further k-points of its own for the field's response): 21 s on 16 vCPUs (AMD EPYC).", "r²SCAN single point with Berry-phase polarisation, 5 runs (12 atoms, 5×5×5 k-mesh): 8 to 43 s each on 4 vCPUs, summing to 99 s.", "Together these used 12 vCPU-minutes."]}}